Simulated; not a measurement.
{"formula": "ZnAl2Te4", "space_group": "I-4", "property": "band gap", "method": {"name": "HSE06, without phonons or spin–orbit coupling, but for the values that name the coupling", "program": "dft", "known_error": "In our tests on 150 semiconductors to which it gave 1 to 4 eV, HSE06 missed the measured gap by 0.3 eV on average, and was up to about 1 eV too narrow in ionic ones."}, "notes": ["The change that spin–orbit coupling makes to the gap is from HSE06 made self-consistent with it.", "In our tests on 16 gaps under 4 eV, HSE06 with the coupling was 0.2 eV narrower than measured on average, and it can be 1 eV narrower in an ionic crystal.", "Coordinates of k are in the reciprocal axes of the conventional cell."], "structure": {"cell": {"a": 5.999, "c": 11.831}, "sites": [["Zn", "2a", 0, 0, 0], ["Al", "2b", 0, 0, 0.5], ["Al", "2c", 0, 0.5, 0.25], ["Te", "8g", 0.2349, 0.2618, 0.6327]], "relaxed_in": "r²SCAN+rVV10", "starting_structure": "a calculated one from the Materials Project"}, "values": {"band_gap_eV": 2.45, "gap_type": "indirect", "valence_top_at": "Γ", "conduction_bottom_at": "zone-boundary point k = (0, 0, 1)", "least_direct_gap_eV": 2.57, "least_direct_gap_at": "Γ", "band_gap_with_spin_orbit_eV": 2.15, "least_direct_gap_with_spin_orbit_eV": 2.27}, "ground_state": {"method": "r²SCAN+rVV10", "program": "dft", "energy_above_hull_meV_per_atom": 0, "band_gap_eV": 2.05, "band_gap_with_spin_orbit_eV": 1.78, "magnetic_order": "none"}, "run_times": {"this_property": ["HSE06 single point with band energies (7 atoms, 4×4×4 k-mesh, bands at 2 k-points): 36 s on 16 vCPUs (AMD EPYC).", "HSE06 single point (7 atoms, 16 k-points): 8 s on 16 vCPUs (AMD EPYC).", "HSE06+SOC single point (7 atoms, 16 k-points): 47 s on 16 vCPUs (AMD EPYC).", "Together these used 24 vCPU-minutes."]}}